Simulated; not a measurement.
{"formula": "Ca2N2I", "space_group": "C2/c", "property": "effective masses", "method": {"name": "r²SCAN without spin–orbit coupling or phonons, as the bare bands' conductivity masses, averaged over each edge's carriers at 300 K", "program": "The DFT code and BoltzTraP2 26.3.1", "known_error": "We have no test on magnets or on bands as narrow as its holes', whose masses depend strongly on the functional, and whose real carriers often hop as small polarons."}, "notes": ["A carrier's mass is the harmonic mean over directions.", "The distance to the next band is the least at one k-point, among the states within 0.1 eV of the edge.", "The masses are averaged over magnetic domains.", "The moments are held in their order, which a real crystal may have lost at 300 K. Another order, even of nearly the same energy, can halve or double a heavy mass.", "The remaining notes are on the crystal's structure and ground state.", "r²SCAN can choose the wrong magnetic order, or give one to a crystal that really has none."], "caution": "Some of these results are doubtful; see the notes after them.", "values": {"electron_mass_mₑ": 1.2, "electron_masses_by_direction_mₑ": {"along b": 0.56, "at 13° from c": 1.7, "at 13° from the normal to the bc plane": 12}, "electron_density_of_states_mass_mₑ": 3.2, "effective_density_of_conduction_states_at_300_K_per_cm3": 1.4e+20, "distance_to_the_next_conduction_band_of_its_spin_eV": 0.1, "hole_mass_mₑ": 3.4, "hole_masses_by_direction_mₑ": {"along b": 2.1, "normal to the ab plane": 3.1, "along a": 12}, "hole_density_of_states_mass_mₑ": 4.1, "effective_density_of_valence_states_at_300_K_per_cm3": 2.1e+20, "distance_to_the_next_valence_band_of_its_spin_eV": 0.15}, "structure": {"cell": {"a": 14.959, "b": 4.131, "c": 6.667, "beta": 101.64}, "sites": [["Ca", "8f", 0.1625, 0.2167, 0.1669], ["N", "8f", 0.2247, 0.3676, 0.527], ["I", "4e", 0, 0.7461, 0.25]], "relaxed_in": "r²SCAN", "starting_structure": "a calculated one from the Alexandria database"}, "ground_state": {"method": "r²SCAN", "program": "dft", "energy_above_hull_meV_per_atom": 23, "magnetic_order": "antiferromagnetic"}, "notes_on_the_results": {"notes": ["The gap of these bands, 0.21 eV, is well under HSE06's, 1.03, so their edges may be other states than the real ones, or have other shapes.", "The magnetic cell is twice as large as the crystal's primitive cell. That folds the bands, so the next band can be the same one, brought from another wavevector.", "The remaining notes are on the crystal's structure and ground state.", "In its magnetic order, a distortion shifts atoms by up to 0.01 Å, which is averaged out in the structure that is given.", "In r²SCAN, a gap as narrow as this crystal's is often half the real one, or less."]}, "run_times": {"this_property": ["r²SCAN single point with band energies, 6 runs (20 atoms, 280 k-points, spin-polarised): from 81 s (bands at 1 k-point) to 3.2 min (bands at 320 k-points) on 16 vCPUs (AMD EPYC), summing to 14 min.", "BoltzTraP2, band interpolation and Boltzmann transport (20 atoms, 10 bands, 579 irreducible k-points): 7 s on 4 vCPUs (AMD EPYC).", "Together these used 3.9 vCPU-hours."]}}